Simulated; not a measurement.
{"formula": "Sr2NiSn2", "space_group": "C2/m", "property": "relaxed structure and formation energy", "method": {"name": "r²SCAN", "program": "dft", "known_error": "On alloys and other crystals with few anions or none in our tests, it missed measured formation enthalpies by 0.05 eV per atom and volumes by 1.5% on average. Its competing phases and elements may have used any of our builds. Put on one zero, their energies agreed within 0.13 meV per atom in nine of ten, but about one magnetic run in fifty ended in another state."}, "notes": ["A learned potential took the relaxation's first steps, and DFT finished it. No distortion of lower symmetry was looked for, except any that an order of spins or orbitals brings, so the crystal may be unstable against one.", "The values with spin–orbit coupling rest on a further run, with no atom moved. All the others leave it out.", "The hull is built from a list of measured and predicted phases of these elements, in the same method. Most of those were relaxed by a learned potential and then loosely by DFT, which in a few left the potential's cell as it was.", "In our tests the cohesive energies of 22 transition metals missed by 0.4 eV per atom on average, and a compound carries its elements' errors in proportion.", "The states at the Fermi level are averaged over about 0.1 eV.", "A label such as Sr1 counts that element's sites, in the structure's order.", "The formation energy is relative to fcc Sr (ferromagnetic in r²SCAN, unlike the real metal; the moments lower that metal by about 8 meV per Sr atom), ferromagnetic fcc Ni and grey Sn.", "Our list of phases has no other structure of this formula, so none was compared.", "r²SCAN puts grey tin, the reference for Sn, about 0.1 eV per atom too far below white tin, the metal (against the real difference in Mehl et al., arXiv:2010.07168). So a metal's formation energy can be about 0.1 eV too high for each Sn atom, as our fit to measured intermetallics also finds, with a wide scatter. That changes its energy above the hull only where elemental Sn is a competing phase."], "structure": {"cell": {"a": 11.895, "b": 4.64, "c": 11.519, "beta": 118.14}, "sites": [["Sr", "4i", 0.0038, 0, 0.1639], ["Sr", "4i", 0.1883, 0, 0.6102], ["Ni", "4i", 0.2858, 0, 0.1514], ["Sn", "4i", 0.3189, 0, 0.9382], ["Sn", "4i", 0.4934, 0, 0.628]], "relaxed_in": "r²SCAN", "before_relaxation": {"source": "a calculated one from the Alexandria database", "space_group": "C2/m", "cell": {"a": 11.908, "b": 4.674, "c": 11.593, "beta": 118.05}, "sites": [["Sr", "4i", 0.0037, 0, 0.1645], ["Sr", "4i", 0.1886, 0, 0.6101], ["Ni", "4i", 0.2848, 0, 0.1521], ["Sn", "4i", 0.3217, 0, 0.9392], ["Sn", "4i", 0.4932, 0, 0.6283]]}}, "values": {"formation_energy_eV_per_atom": -0.551, "energy_above_hull_meV_per_atom": 85, "cohesive_energy_eV_per_atom": 3.5, "band_gap_eV": 0.0, "states_at_fermi_level_per_eV_per_atom": 0.63, "unenhanced_sommerfeld_coefficient_mJ_per_K2_per_mol_of_atoms": 1.48, "density_g_per_cm3": 5.59, "volume_Å3_per_atom": 28.03, "magnetic_order": "none", "formation_energy_with_spin_orbit_eV_per_atom": -0.553, "band_gap_with_spin_orbit_eV": 0.0, "states_at_fermi_level_with_spin_orbit_per_eV_per_atom": 0.63, "dimensions_of_bonding": 3, "is_polar": false, "nearest_neighbours_Å": {"Ni–Sn": 2.61, "Sr–Sn": 3.32}, "neighbours": {"Sr1": "7 Sn at 3.32 to 3.68 Å, 4 Ni (3 at 3.43 and 1 at 3.64 Å) and 3 Sr (1 at 3.74 and 2 at 4.07 Å)", "Sr2": "6 Sn at 3.34 to 3.54 Å, 2 Ni at 3.50 Å and 6 Sr at 3.97 to 4.19 Å", "Ni": "4 Sn (2 at 2.61 and 2 at 2.66 Å) and 6 Sr (3 at 3.43, 2 at 3.50 and 1 at 3.64 Å)", "Sn1": "3 Ni (2 at 2.61 and 1 at 2.66 Å), 6 Sr at 3.34 to 3.68 Å and 2 Sn at 3.51 Å", "Sn2": "1 Ni at 2.66 Å, 1 Sn at 3.03 Å and 7 Sr at 3.32 to 3.54 Å"}, "shortest_distances_of_other_pairs_Å": {"Ni–Ni": 3.93}, "lowest_mixture_of_other_formulas": [{"formula": "SrSn", "space_group": "Cmcm", "share_of_atoms": 0.8, "formation_energy_eV_per_atom": -0.795, "structure_is_from": "the Materials Project"}, {"formula": "Ni", "share_of_atoms": 0.2}], "energy_above_that_mixture_meV_per_atom": 85}, "notes_on_the_results": {"notes": ["The relaxed crystal is itself among the listed phases, one from Alexandria.", "No lower state came from starting with parallel or opposed spins."]}, "run_times": {"relaxation_and_ground_state": ["The learned potential PET-OMat, first guess at the structure, which DFT may not use (10 atoms): 11 s on 4 vCPUs (AMD EPYC).", "r²SCAN single point, 5 runs (10 atoms): from 17 s (128 k-points, light settings) to 24 s (180 k-points, light settings) on 4 vCPUs (AMD EPYC), summing to 1.7 min.", "r²SCAN single point, 9 runs: from 11 s (10 atoms, 128 k-points, spin-polarised, light settings) to 27 s (20 atoms, 90 k-points, spin-polarised, light settings) on 16 vCPUs (AMD EPYC), summing to 2.6 min.", "r²SCAN relaxation (10 atoms, 128 k-points, 6 steps): 17 s on 16 vCPUs (AMD EPYC).", "r²SCAN single point with band energies (10 atoms, 196 k-points, bands at 270 k-points): 22 s on 16 vCPUs (AMD EPYC).", "r²SCAN single point with density of states (10 atoms, 100 k-points, 800-point k-mesh for the density of states): 16 s on 16 vCPUs (AMD EPYC).", "r²SCAN+SOC single point with density of states (10 atoms, 100 k-points, 800-point k-mesh for the density of states): 52 s on 16 vCPUs (AMD EPYC).", "Together these used 78 vCPU-minutes."]}}